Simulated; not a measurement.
{"formula": "AgBr", "space_group": "Fm-3m", "property": "sound speeds, the Debye temperature, and rough estimates of the thermal conductivity", "method": {"name": "Christoffel's equation for sound, starting from the crystal as relaxed in revPBE+D3", "program": "dft", "run_in": "revPBE+D3", "by_quantity": ["Debye temperature, longitudinal speed of sound, transverse speed of sound: revPBE+D3, from the elastic constants"], "in_general": "The elastic constants, from strained cells in the ground state's own method, give the speeds and the Debye temperature. Cahill's model gives the conductivity of a glass, and Slack's formula a rough one for the crystal, with no scattering calculated and the anharmonicity guessed from Poisson's ratio. In our test on 51 measured crystals, with r²SCAN's elastic constants, Slack's was typically off by a factor of 2.6, either way. The ground state's own program gives the stresses. Our own scripts fit the elastic constants to them, and apply the published formulas."}, "values": {"longitudinal_sound_speed_of_a_polycrystal_in_km/s": 3.01, "shear_sound_speed_of_a_polycrystal_in_km/s": 1.24, "Debye_mean_of_the_sound_speeds_in_km/s": 1.34, "highest_sound_speed_in_any_direction_in_km/s": 3.42, "lowest_sound_speed_in_any_direction_in_km/s": 0.91, "acoustic_impedance_of_a_polycrystal_in_MRayl": 20.2, "Debye_temperature_from_the_elastic_constants_in_K": 139, "least_lattice_thermal_conductivity_at_300_K_by_Cahill's_model_in_W/(m_K)": 0.36, "lattice_thermal_conductivity_at_300_K_by_Slack's_formula_in_W/(m_K)": 0.7}, "structure": {"cell": {"a": 5.713}, "sites": [["Ag", "4a", 0, 0, 0], ["Br", "4b", 0.5, 0.5, 0.5]], "relaxed_in": "revPBE+D3", "starting_structure": "a measured one from the Crystallography Open Database"}, "notes_on_the_results": {"notes": ["Sound, from the elastic constants by the DFT code's revPBE+D3: in a polycrystal 3.01 km/s lengthwise and 1.24 in shear, from a bulk modulus of 47.0 GPa, a shear modulus of 10.3 GPa and a density of 6.69 g/cm³. Its acoustic impedance is 20.2 MRayl.", "The three waves' speeds in km/s are 3.42, 0.91 and 0.91 along a. Over all directions they range from 0.91 to 3.42.", "Debye temperature: 139 K, from a mean speed of 1.34 km/s, which is over the single crystal's directions and weights the slowest waves most.", "Cahill's model gives 0.36 W/(m K) at 300 K for the conductivity that its lattice would have as a glass, which is roughly the least that it could have.", "Slack's formula gives 0.66 W/(m K) at 300 K, for 2 atoms in the primitive cell and a Grüneisen parameter of 2.60, which is only guessed from Poisson's ratio, 0.40. No scattering of phonons was calculated."]}, "run_times": {"this_calculation": ["revPBE+D3 relaxation in a fixed cell for the elastic constants, 2 runs (2 atoms, 10×10×10 k-mesh, 1 step): 3 s each on 4 vCPUs (Intel Xeon)."]}}